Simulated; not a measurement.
{"material": "amorphous SiO₂/largely crystalline HfO₂ with an oxide layer of Tm, at 10.9×10¹⁴ cations/cm²", "family": "thinner and thicker dipole layers between amorphous silica and largely crystalline hafnia", "design": {"dopant": "Tm", "codopant": null, "share": 50, "cations": 12}, "added_cations_1e14_per_cm2": {"Tm": 10.88}, "method": "Learned potentials made this structure. NEP89 quenched the two films, and PET-MAD relaxed them, and then, with every mass set to 25 u, melted the middle of the stack at 5000 K, held it at 3200 K for 4.5 ps, cooled it to 1400 K in 9 ps and then to 100 K, and relaxed it. r²SCAN in our DFT code at 500 eV (PAW, Γ point, dipole correction) then relaxed it for up to 12 steps, towards 0.12 eV/Å. Atoms tagged 0 stayed where the potentials put them, and those tagged 2 moved as one body. The undoped stacks' and crystalline oxides' values were calculated beforehand in our DFT code, with the same PAW files. A threshold shift is the vacuum step of a blank, which is the same stack with a layer of HfO₂, less this stack's. The learned potential is poor for open 4f shells, so it melted Lu in place of Tm, and only the DFT relaxation tells the two apart. There Tm is trivalent, with its 4f electrons held in the core, so their levels are left out of the gap. The blank's layer has as many cations as this one. What HSE06 adds to the blank is taken from a blank with eight. No cell was tested for whether bonds still join the silica to the hafnia.", "check_against_measurements": "At this dose the method failed its check. With La, Al and Y, mean shifts from the blank were 0.37 V off, where predicting no shift gives 0.29, though the three came out in the measured order. From the stack with no layer, which wasn't the check's zero, they were 0.20 V off. The measured values were interpolated or scaled from other doses, and the other elements and quantities are unchecked at this one. No measured shift was compared for Tm.", "limits": "There is no silicon channel, gate metal or fixed charge, and the layer was put at the interface by hand. The potentials have no explicit long-range electrostatics. PET-MAD's energies favour large dipoles more than r²SCAN's do, so it probably exaggerates differences between layers. The slab's free faces can set its gap. The melt's height is fixed by an assumed volume for each oxide, which the added thickness mostly repeats.", "note": "This is one small glass. Its step scatters from glass to glass by 0.6 to 1.2 V, depending on the layer, so only the mean of many is a prediction. A state's shares are as our DFT code divides it among the atoms, and another division would give other shares.", "caution": "Some of these results are doubtful; see the notes after them.", "zero_of_the_shifts": "The blank only adds HfO₂ to HfO₂, which should shift nothing, yet its vacuum step lies 0.41 ± 0.05 V from that of the stack with no layer, for an unknown cause. So the zero of these shifts is unsure by about that much, and those from the blank were mostly more negative than the measured ones. This layer's mean shift is negative from the blank and positive from the stack with no layer, so the calculation doesn't show which way it moves a threshold.", "threshold_shift_of_all_cells_V": {"mean": -0.392, "standard_error": 0.08, "cells": 128, "mean_from_the_stack_with_no_layer": 0.018}, "r2SCAN": {"vacuum_step_hafnia_less_silica_eV": -1.033, "slab_gap_eV": 4.368, "highest_filled_state_shares": {"O": 0.95, "Si": 0.0, "Hf": 0.02, "Tm": 0.02}, "lowest_empty_state_shares": {"O": 0.43, "Si": 0.0, "Hf": 0.55, "Tm": 0.02}, "threshold_shift_V": -0.324, "largest_force_left_eV_per_angstrom": 0.108, "dopants": {"Tm": {"effective_coordination_number": 5.69, "oxygen_bond_angstrom": 2.25, "share_of_its_oxygens_on_Si": 0.37, "share_of_its_oxygens_on_Hf": 0.58}}, "Si_O_Si_bridges": 41, "oxygens_on_one_Si": 14, "O_O_bonds": 0}, "structure_from_the_learned_potentials": {"cell_angstrom": [10.5, 10.5, 30.0], "elements": "O Si O Si O O O Si Si Si Si O O O O O O O Si O O O O O O O O Si Si O O O Si Si Si Si O O O O O Si O Si Si O O Si O O O Si Si Si O O Si O O O O O O O O O O Si Si O O Si O O O O Hf O Hf O Hf O O O O O O O Hf O O O O Hf O Hf Hf Hf Hf Hf O O O O O O O O Hf Hf O O O O O O O O Hf Hf O O Hf O Hf O O Hf O Hf O Hf O O Hf O Hf O Hf Hf O Hf O O O O Tm O Tm O O O Tm Tm Tm Tm O O Tm O O Tm Tm O O O O O O O Tm Tm O Tm", "tags": "111000110111011110001100110111010010110011110001111000000001000001000001122112111111121221121221221122221211112111222112122222222112112122121122111111111111111111111111111111", "positions_angstrom": [[7.71, 1.455, 12.227], [0.736, 2.251, 14.763], [6.636, 2.449, 9.98], [8.991, 2.382, 6.386], [5.299, 9.043, 7.285], [9.316, 6.219, 5.3], [2.637, 7.959, 18.682], [9.23, 1.35, 11.5], [4.609, 7.704, 7.868], [3.928, 5.841, 11.262], [6.424, 2.349, 11.582], [2.255, 9.614, 10.13], [9.418, 9.768, 7.648], [10.081, 0.022, 11.935], [7.143, 5.334, 9.858], [3.063, 7.279, 11.351], [4.489, 7.963, 9.448], [3.86, 3.095, 8.174], [1.38, 1.75, 6.745], [6.755, 5.609, 5.293], [3.03, 5.032, 12.337], [4.454, 9.562, 11.567], [10.026, 8.776, 5.299], [5.055, 3.831, 6.034], [4.145, 5.29, 9.738], [8.855, 1.131, 9.92], [8.08, 2.36, 7.74], [3.556, 8.685, 10.575], [9.728, 6.169, 11.618], [8.203, 5.932, 12.207], [10.437, 7.407, 7.498], [7.948, 9.07, 11.678], [5.292, 5.45, 5.966], [2.692, 6.386, 6.317], [2.524, 0.674, 9.459], [8.342, 5.941, 8.926], [5.469, 6.061, 11.778], [9.633, 5.845, 10.002], [0.071, 2.704, 6.658], [8.96, 0.892, 5.682], [1.919, 4.123, 9.7], [1.958, 0.333, 16.791], [0.356, 5.336, 12.397], [9.511, 9.057, 11.434], [9.948, 10.167, 6.149], [8.339, 5.241, 7.485], [8.464, 3.611, 5.467], [7.563, 1.524, 9.009], [9.904, 2.731, 11.942], [0.024, 3.719, 15.024], [0.799, 9.688, 16.916], [4.161, 2.634, 6.651], [5.199, 0.071, 7.8], [8.218, 5.172, 5.866], [0.951, 0.298, 6.147], [2.693, 2.35, 5.98], [10.4, 7.28, 5.867], [2.547, 5.174, 7.41], [3.906, 0.121, 8.778], [10.113, 8.849, 9.93], [8.208, 7.57, 8.767], [5.4, 6.366, 7.333], [3.919, 6.022, 5.283], [6.625, 0.3, 8.508], [1.715, 1.569, 8.308], [2.462, 1.576, 10.794], [4.995, 1.237, 6.674], [9.597, 8.398, 8.498], [3.162, 4.442, 8.738], [3.12, 7.67, 7.211], [1.366, 6.71, 5.465], [6.872, 5.342, 11.46], [0.24, 4.787, 18.571], [1.777, 9.641, 24.713], [1.778, 6.144, 24.717], [5.139, 4.34, 18.774], [8.401, 0.52, 15.822], [1.776, 2.641, 24.713], [4.053, 8.738, 14.58], [5.198, 7.826, 18.888], [3.964, 1.075, 20.473], [5.435, 6.196, 21.014], [7.624, 1.026, 20.138], [0.266, 6.167, 20.946], [5.273, 2.597, 21.128], [4.182, 4.394, 22.704], [2.394, 8.917, 13.394], [9.432, 4.399, 22.702], [2.928, 7.892, 24.289], [0.021, 9.581, 21.033], [8.362, 6.906, 17.352], [9.436, 7.891, 22.704], [3.158, 7.012, 15.275], [2.925, 0.892, 24.286], [6.703, 0.894, 22.9], [4.027, 7.05, 17.177], [0.342, 9.642, 23.184], [5.593, 6.143, 23.188], [1.512, 6.211, 19.174], [9.333, 7.721, 20.64], [9.429, 0.898, 22.701], [1.457, 4.394, 22.899], [9.468, 9.646, 24.652], [9.466, 2.646, 24.653], [0.092, 7.86, 18.92], [9.47, 6.143, 24.659], [5.828, 8.135, 13.825], [7.157, 0.118, 17.388], [9.921, 8.094, 16.85], [9.492, 0.924, 20.594], [6.707, 4.395, 22.898], [5.214, 8.565, 16.326], [8.666, 8.938, 15.582], [3.21, 10.136, 16.108], [4.178, 0.893, 22.703], [7.029, 6.143, 24.716], [4.219, 9.644, 24.661], [2.803, 9.775, 20.588], [6.609, 10.108, 19.294], [8.174, 0.894, 24.285], [7.858, 8.554, 19.621], [4.219, 6.141, 24.657], [8.178, 7.892, 24.287], [1.462, 7.893, 22.897], [2.925, 4.391, 24.287], [7.026, 2.645, 24.714], [6.709, 7.892, 22.899], [5.589, 2.644, 23.187], [7.028, 9.642, 24.714], [4.053, 7.943, 20.52], [10.366, 2.632, 20.993], [5.59, 9.642, 23.188], [8.19, 6.122, 20.604], [10.234, 0.409, 18.885], [0.34, 2.644, 23.184], [4.794, 2.6, 16.549], [8.177, 4.394, 24.287], [1.454, 0.893, 22.897], [1.273, 9.657, 19.232], [0.342, 6.144, 23.188], [2.976, 6.051, 20.518], [4.373, 4.389, 20.596], [4.184, 7.899, 22.706], [4.216, 2.643, 24.656], [6.932, 0.378, 14.668], [1.781, 2.148, 13.525], [3.27, 3.284, 17.814], [7.942, 2.567, 15.933], [9.525, 4.964, 16.741], [0.216, 6.637, 15.925], [2.332, 0.719, 18.33], [4.549, 0.133, 14.122], [6.495, 3.911, 16.928], [6.819, 6.331, 19.016], [9.42, 4.433, 20.259], [1.486, 3.516, 11.612], [4.939, 0.696, 18.814], [1.556, 1.807, 16.153], [1.8, 6.848, 13.387], [3.057, 2.876, 19.907], [6.798, 3.843, 12.182], [6.312, 9.982, 12.741], [3.107, 0.555, 12.632], [9.914, 1.302, 14.617], [8.005, 4.42, 18.399], [5.135, 1.622, 12.086], [5.375, 9.64, 20.994], [2.809, 5.404, 17.749], [10.205, 7.695, 12.133], [7.828, 5.1, 15.223], [5.253, 0.533, 16.259], [6.983, 7.285, 15.51], [5.712, 6.005, 16.824], [8.571, 3.425, 14.059]]}, "structure_after_r2SCAN": {"cell_angstrom": [10.5, 10.5, 30.0], "elements": "O Si O Si O O O Si Si Si Si O O O O O O O Si O O O O O O O O Si Si O O O Si Si Si Si O O O O O Si O Si Si O O Si O O O Si Si Si O O Si O O O O O O O O O O Si Si O O Si O O O O Hf O Hf O Hf O O O O O O O Hf O O O O Hf O Hf Hf Hf Hf Hf O O O O O O O O Hf Hf O O O O O O O O Hf Hf O O Hf O Hf O O Hf O Hf O Hf O O Hf O Hf O Hf Hf O Hf O O O O Tm O Tm O O O Tm Tm Tm Tm O O Tm O O Tm Tm O O O O O O O Tm Tm O Tm", "tags": "111000110111011110001100110111010010110011110001111000000001000001000001122112111111121221121221221122221211112111222112122222222112112122121122111111111111111111111111111111", "positions_angstrom": [[7.768, 1.437, 12.157], [0.914, 2.053, 14.692], [6.687, 2.453, 9.939], [8.991, 2.382, 6.386], [5.299, 9.043, 7.285], [9.316, 6.219, 5.3], [2.851, 7.653, 18.415], [9.272, 1.255, 11.416], [4.609, 7.704, 7.868], [3.869, 5.794, 11.254], [6.454, 2.314, 11.527], [2.254, 9.601, 10.113], [9.418, 9.768, 7.648], [10.12, -0.053, 11.885], [7.111, 5.346, 9.826], [2.993, 7.207, 11.265], [4.498, 7.931, 9.437], [3.86, 3.095, 8.174], [1.38, 1.75, 6.745], [6.755, 5.609, 5.293], [2.988, 4.973, 12.326], [4.436, 9.441, 11.531], [10.026, 8.776, 5.299], [5.055, 3.831, 6.034], [4.158, 5.255, 9.736], [8.89, 1.062, 9.849], [8.08, 2.36, 7.74], [3.51, 8.604, 10.538], [9.689, 6.114, 11.612], [8.145, 5.94, 12.17], [10.437, 7.407, 7.498], [8.003, 9.025, 11.476], [5.292, 5.45, 5.966], [2.692, 6.386, 6.317], [2.526, 0.66, 9.444], [8.342, 5.941, 8.926], [5.411, 5.986, 11.785], [9.618, 5.805, 9.997], [0.071, 2.704, 6.658], [8.96, 0.892, 5.682], [1.915, 4.125, 9.691], [2.176, 0.101, 16.632], [0.232, 5.204, 12.414], [9.574, 8.983, 11.369], [9.948, 10.167, 6.149], [8.339, 5.241, 7.485], [8.464, 3.611, 5.467], [7.584, 1.503, 8.982], [9.97, 2.62, 11.864], [0.162, 3.486, 14.895], [1.073, 9.404, 16.655], [4.161, 2.634, 6.651], [5.199, 0.071, 7.8], [8.218, 5.172, 5.866], [0.951, 0.298, 6.147], [2.693, 2.35, 5.98], [10.4, 7.28, 5.867], [2.547, 5.174, 7.41], [3.906, 0.121, 8.778], [10.229, 8.775, 9.896], [8.208, 7.57, 8.767], [5.4, 6.366, 7.333], [3.919, 6.022, 5.283], [6.625, 0.3, 8.508], [1.715, 1.569, 8.308], [2.485, 1.557, 10.774], [4.995, 1.237, 6.674], [9.597, 8.398, 8.498], [3.162, 4.442, 8.738], [3.12, 7.67, 7.211], [1.366, 6.71, 5.465], [6.825, 5.329, 11.42], [0.496, 4.463, 18.195], [1.966, 9.274, 24.346], [1.967, 5.777, 24.35], [5.435, 4.15, 18.446], [8.572, 0.317, 15.567], [1.964, 2.274, 24.346], [4.199, 8.564, 14.341], [5.425, 7.56, 18.578], [4.107, 0.755, 20.066], [5.66, 5.868, 20.663], [7.778, 0.639, 19.855], [0.48, 5.808, 20.583], [5.444, 2.232, 20.745], [4.371, 4.027, 22.336], [2.407, 8.824, 13.376], [9.62, 4.032, 22.335], [3.117, 7.525, 23.921], [0.207, 9.215, 20.684], [8.624, 6.691, 17.006], [9.624, 7.524, 22.337], [3.304, 6.857, 15.079], [3.113, 0.525, 23.918], [6.892, 0.527, 22.533], [4.259, 6.831, 16.899], [0.531, 9.275, 22.816], [5.782, 5.776, 22.82], [1.745, 5.889, 18.852], [9.539, 7.355, 20.281], [9.617, 0.531, 22.334], [1.646, 4.027, 22.532], [9.657, 9.279, 24.284], [9.655, 2.279, 24.286], [0.309, 7.506, 18.555], [9.659, 5.776, 24.292], [5.975, 8.007, 13.558], [7.394, -0.138, 17.136], [10.145, 7.896, 16.485], [9.65, 0.552, 20.24], [6.896, 4.028, 22.53], [5.415, 8.355, 16.042], [8.885, 8.75, 15.272], [3.445, 9.935, 15.979], [4.367, 0.526, 22.336], [7.218, 5.776, 24.349], [4.408, 9.277, 24.294], [2.993, 9.422, 20.307], [6.789, 9.724, 18.975], [8.362, 0.527, 23.918], [8.05, 8.193, 19.31], [4.408, 5.774, 24.289], [8.367, 7.526, 23.92], [1.651, 7.526, 22.53], [3.113, 4.024, 23.92], [7.215, 2.278, 24.347], [6.898, 7.525, 22.532], [5.778, 2.278, 22.82], [7.217, 9.275, 24.347], [4.25, 7.632, 20.202], [10.553, 2.252, 20.609], [5.779, 9.275, 22.821], [8.419, 5.753, 20.253], [10.372, 0.008, 18.532], [0.528, 2.277, 22.817], [4.955, 2.385, 16.27], [8.365, 4.027, 23.92], [1.642, 0.526, 22.529], [1.458, 9.292, 18.958], [0.53, 5.777, 22.82], [3.2, 5.702, 20.179], [4.607, 4.055, 20.228], [4.373, 7.532, 22.339], [4.405, 2.276, 24.288], [7.09, 0.106, 14.442], [1.939, 2.084, 13.449], [3.343, 3.04, 17.414], [8.064, 2.35, 15.532], [9.682, 4.775, 16.46], [0.416, 6.521, 15.376], [2.497, 0.437, 18.199], [4.661, -0.023, 13.962], [6.642, 3.704, 16.558], [6.994, 6.004, 18.723], [9.646, 4.075, 19.878], [1.528, 3.469, 11.601], [5.118, 0.314, 18.454], [1.819, 1.635, 16.059], [1.688, 6.762, 13.522], [3.27, 2.624, 19.502], [6.813, 3.811, 12.118], [6.364, 9.901, 12.541], [3.129, 0.435, 12.574], [10.252, 0.95, 14.579], [8.239, 4.152, 18.008], [5.185, 1.534, 11.986], [5.567, 9.288, 20.658], [3.038, 5.161, 17.389], [10.193, 7.625, 12.118], [8.005, 4.946, 14.95], [5.462, 0.312, 16.048], [7.178, 7.127, 15.188], [5.933, 5.805, 16.481], [8.716, 3.356, 13.752]]}, "notes_on_the_results": {"known_limit": "Where our DFT code holds a lanthanide's 4f shell in the core, it uses pslibrary's PAW files with an added f projector. That projector was set by agreement with VASP, so a repeat in VASP isn't wholly independent. "}, "run_times": ["melt and quench of 2 cells with the learned potential PET-MAD, 64 runs (174 atoms): 3,238 to 5,021 s each on 4 vCPUs (AMD EPYC).", "r²SCAN relaxation in our DFT code, 128 runs (174 atoms): 156 to 1,093 s each on 16 vCPUs (AMD EPYC, Intel Xeon).", "HSE06 single point in our DFT code, 4 runs (174 atoms): 609 to 1,750 s each on 16 vCPUs (AMD EPYC, Intel Xeon)."]}